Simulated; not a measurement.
{"formula": "Zn3O(SO4)2", "space_group": "P2_1/m", "property": "phonon spectrum", "method": {"name": "harmonic phonons by finite displacements in r²SCAN", "program": "Our DFT code for the forces and phonopy 4.13 for the interpolation, with our own scripts for the force constants and sums", "known_error": "In our tests of r²SCAN, 11 of 136 crystals with a measured structure had an imaginary mode, and in 7 crystals whose lowest mode was at 20i to 73i cm⁻¹, VASP's lay within 9 cm⁻¹ of it."}, "notes": ["The force constants are from frozen waves at 8 distinct wavevectors, on a superlattice that is at least 13 Å across.", "The LO–TO splitting is from Born charges and ε∞ found by perturbation theory in our DFT code with r²SCAN.", "The optical frequencies at Γ are without the shift of the longitudinal modes.", "The zone's boundary is listed only where a wave doubles the cell.", "The dispersion's lines are in the reciprocal axes of the conventional cell, and run from Γ up to the wave that doubles the primitive cell. A point with * is interpolated, which is least sure for the lowest branches, and can make a real mode imaginary. At ζ = 0 the longitudinal modes have their shift for that direction.", "A negative frequency is an imaginary one.", "Wavevectors q are in the reciprocal axes of the conventional cell.", "The remaining notes are on the crystal's structure and ground state.", "The gap in r²SCAN is typically 20 to 30% too narrow, by our tests."], "caution": "Some of these results are doubtful; see the notes after them.", "structure": {"cell": {"a": 7.397, "b": 6.651, "c": 7.934, "beta": 117.83}, "sites": [["Zn", "2a", 0, 0, 0], ["Zn", "2e", 0.1662, 0.25, 0.7778], ["Zn", "2e", 0.3743, 0.25, 0.2572], ["S", "2e", 0.5556, 0.25, 0.7143], ["S", "2e", 0.8489, 0.25, 0.3], ["O", "2e", 0.1301, 0.25, 0.008], ["O", "2e", 0.3983, 0.25, 0.5135], ["O", "2e", 0.4529, 0.25, 0.8351], ["O", "2e", 0.6333, 0.25, 0.2556], ["O", "2e", 0.9775, 0.25, 0.506], ["O", "4f", 0.1085, 0.5698, 0.7869], ["O", "4f", 0.3108, 0.5703, 0.2422]], "relaxed_in": "r²SCAN", "starting_structure": "a measured one from the Crystallography Open Database"}, "values": {"has_imaginary_modes": true, "most_imaginary_frequency_cm-1": -39, "most_imaginary_at": "q = (1/2, 0, 0)", "highest_frequency_cm-1": 1301, "optical_frequencies_at_gamma_cm-1": [-21, 24, 35, 41, 49, 73, 79, 92, 93, 97, 98, 104, 112, 117, 118, 118, 129, 129, 133, 142, 157, 158, 162, 176, 197, 199, 211, 219, 224, 231, 234, 237, 239, 242, 245, 250, 287, 306, 327, 392, 402, 403, 423, 436, 449, 470, 494, 503, 511, 518, 525, 567, 580, 587, 588, 603, 604, 610, 612, 621, 631, 634, 650, 655, 659, 1008, 1011, 1022, 1027, 1046, 1055, 1072, 1097, 1119, 1126, 1155, 1164, 1173, 1199, 1214, 1224], "highest_longitudinal_frequency_at_gamma_cm-1": 1301, "frequencies_at_zone_boundary_cm-1": {"q = (1/2, 0, 0)": [-39, -24, -5, 24, 47, 48, 58, 58, 71, 75, 76, 83, 92, 105, 107, 109, 115, 117, 117, 132, 135, 136, 138, 152, 156, 167, 179, 190, 195, 227, 229, 229, 230, 237, 239, 240, 242, 253, 261, 292, 309, 331, 391, 400, 405, 422, 441, 448, 463, 500, 506, 519, 523, 533, 564, 583, 588, 592, 604, 605, 605, 614, 619, 632, 634, 650, 654, 665, 1009, 1013, 1022, 1026, 1047, 1055, 1076, 1092, 1113, 1134, 1147, 1150, 1189, 1202, 1248, 1279], "q = (1/2, 1/2, 0)": [-28, -28, 60, 60, 66, 66, 73, 73, 77, 77, 96, 96, 100, 100, 109, 109, 114, 114, 121, 121, 136, 136, 165, 165, 172, 172, 182, 182, 202, 202, 205, 205, 233, 233, 239, 239, 249, 249, 279, 279, 317, 317, 398, 398, 413, 413, 447, 447, 485, 485, 503, 503, 522, 522, 588, 588, 589, 589, 606, 606, 613, 613, 630, 630, 636, 636, 658, 658, 1011, 1011, 1021, 1021, 1053, 1053, 1078, 1078, 1139, 1139, 1147, 1147, 1199, 1199, 1249, 1249], "q = (0, 0, 1/2)": [-24, 3, 21, 39, 42, 45, 58, 61, 63, 77, 81, 89, 92, 105, 105, 107, 119, 122, 124, 133, 134, 140, 147, 152, 156, 169, 180, 185, 187, 207, 225, 227, 232, 234, 236, 245, 246, 247, 270, 301, 311, 318, 388, 404, 405, 421, 433, 449, 463, 501, 506, 514, 519, 552, 565, 580, 587, 597, 604, 605, 612, 616, 619, 631, 633, 650, 657, 661, 1008, 1012, 1025, 1026, 1044, 1057, 1076, 1092, 1116, 1131, 1147, 1178, 1178, 1188, 1222, 1299], "q = (1/2, 0, 1/2)": [-20, 28, 36, 42, 48, 49, 50, 63, 65, 67, 77, 86, 97, 100, 105, 107, 115, 121, 129, 129, 132, 135, 148, 155, 158, 158, 170, 177, 194, 216, 226, 229, 231, 233, 240, 242, 243, 258, 269, 308, 308, 322, 392, 397, 410, 420, 438, 452, 469, 494, 506, 520, 522, 533, 562, 583, 590, 593, 603, 606, 607, 613, 619, 628, 639, 650, 656, 661, 1009, 1014, 1023, 1024, 1046, 1058, 1072, 1093, 1117, 1141, 1151, 1153, 1176, 1218, 1233, 1272], "q = (0, 1/2, 1/2)": [-10, -10, 51, 51, 61, 61, 73, 73, 89, 89, 93, 93, 106, 106, 111, 111, 118, 118, 127, 127, 138, 138, 153, 153, 167, 167, 183, 183, 200, 200, 210, 210, 229, 229, 237, 237, 248, 248, 281, 281, 309, 309, 398, 398, 414, 414, 443, 443, 480, 480, 506, 506, 526, 526, 587, 587, 590, 590, 608, 608, 614, 614, 628, 628, 636, 636, 658, 658, 1011, 1011, 1021, 1021, 1064, 1064, 1079, 1079, 1130, 1130, 1166, 1166, 1184, 1184, 1246, 1246], "q = (0, 1/2, 0)": [19, 19, 52, 52, 63, 63, 70, 70, 80, 80, 92, 92, 101, 101, 107, 107, 127, 127, 136, 136, 139, 139, 152, 152, 166, 166, 192, 192, 198, 198, 211, 211, 229, 229, 243, 243, 246, 246, 274, 274, 315, 315, 398, 398, 413, 413, 445, 445, 482, 482, 502, 502, 517, 517, 586, 586, 593, 593, 604, 604, 615, 615, 632, 632, 636, 636, 658, 658, 1011, 1011, 1023, 1023, 1050, 1050, 1114, 1114, 1140, 1140, 1159, 1159, 1194, 1194, 1217, 1217], "q = (1/2, 1/2, 1/2)": [21, 21, 61, 61, 66, 66, 71, 71, 89, 89, 92, 92, 104, 104, 110, 110, 114, 114, 121, 121, 129, 129, 154, 154, 171, 171, 178, 178, 198, 198, 204, 204, 233, 233, 242, 242, 251, 251, 291, 291, 309, 309, 398, 398, 413, 413, 447, 447, 485, 485, 507, 507, 518, 518, 588, 588, 590, 590, 605, 605, 613, 613, 630, 630, 636, 636, 658, 658, 1011, 1011, 1020, 1020, 1050, 1050, 1081, 1081, 1138, 1138, 1148, 1148, 1222, 1222, 1226, 1226]}, "dispersion_cm-1": {"(ζ, 0, 0)": {"ζ = 0": [-21, 0, 0, 0, 24, 38, 41, 49, 73, 79, 92, 93, 98, 98, 104, 112, 118, 118, 118, 129, 129, 133, 152, 157, 162, 164, 186, 197, 199, 211, 219, 224, 231, 234, 239, 240, 245, 250, 270, 288, 306, 335, 392, 402, 403, 423, 436, 449, 470, 494, 503, 518, 519, 545, 567, 580, 587, 588, 604, 604, 610, 616, 621, 631, 635, 650, 655, 666, 1009, 1011, 1022, 1027, 1046, 1055, 1072, 1097, 1119, 1134, 1155, 1165, 1173, 1214, 1219, 1288], "ζ = 1/4*": [-26, -22, 17, 33, 36, 42, 48, 53, 72, 75, 75, 92, 94, 96, 105, 112, 115, 117, 118, 131, 136, 139, 145, 151, 157, 165, 183, 193, 198, 219, 225, 228, 230, 236, 237, 239, 245, 254, 267, 288, 309, 332, 391, 401, 404, 422, 438, 449, 466, 498, 505, 517, 521, 539, 565, 583, 587, 589, 604, 605, 608, 615, 620, 632, 634, 650, 654, 665, 1009, 1012, 1022, 1027, 1046, 1055, 1074, 1094, 1116, 1134, 1150, 1156, 1184, 1205, 1235, 1284], "ζ = 1/2": [-39, -24, -5, 24, 47, 48, 58, 58, 71, 75, 76, 83, 92, 105, 107, 109, 115, 117, 117, 132, 135, 136, 138, 152, 156, 167, 179, 190, 195, 227, 229, 229, 230, 237, 239, 240, 242, 253, 261, 292, 309, 331, 391, 400, 405, 422, 441, 448, 463, 500, 506, 519, 523, 533, 564, 583, 588, 592, 604, 605, 605, 614, 619, 632, 634, 650, 654, 665, 1009, 1013, 1022, 1026, 1047, 1055, 1076, 1092, 1113, 1134, 1147, 1150, 1189, 1202, 1248, 1279]}, "(0, ζ, 0)": {"ζ = 0": [-21, 0, 0, 0, 24, 35, 42, 49, 73, 80, 92, 93, 97, 98, 108, 112, 117, 118, 120, 129, 129, 142, 151, 158, 162, 176, 196, 199, 211, 216, 219, 224, 231, 234, 237, 239, 242, 250, 275, 287, 306, 327, 392, 402, 403, 423, 436, 449, 470, 494, 503, 511, 518, 525, 567, 582, 587, 588, 603, 604, 610, 612, 621, 631, 634, 655, 659, 677, 1008, 1011, 1022, 1027, 1046, 1064, 1097, 1119, 1126, 1155, 1164, 1170, 1173, 1199, 1214, 1224], "ζ = 1/24*": [-21, 6, 10, 13, 24, 34, 42, 50, 73, 79, 92, 93, 97, 99, 108, 112, 118, 119, 120, 129, 129, 143, 150, 158, 162, 176, 195, 200, 211, 217, 218, 224, 231, 233, 238, 239, 243, 250, 274, 287, 306, 327, 392, 402, 403, 422, 436, 449, 470, 494, 503, 511, 518, 524, 568, 582, 587, 588, 603, 604, 610, 612, 621, 631, 634, 655, 659, 676, 1008, 1011, 1022, 1027, 1046, 1064, 1097, 1119, 1126, 1155, 1164, 1168, 1174, 1199, 1214, 1224], "ζ = 1/4*": [16, 22, 29, 36, 48, 51, 56, 73, 74, 77, 89, 94, 98, 104, 109, 114, 116, 120, 121, 125, 136, 146, 157, 158, 163, 177, 177, 202, 205, 207, 216, 216, 228, 230, 241, 242, 244, 255, 264, 285, 309, 323, 393, 401, 405, 420, 439, 448, 473, 494, 503, 503, 517, 522, 585, 586, 587, 587, 603, 604, 609, 616, 619, 632, 634, 656, 658, 665, 1009, 1011, 1021, 1026, 1047, 1059, 1102, 1119, 1130, 1151, 1159, 1162, 1186, 1198, 1215, 1222], "ζ = 1/2": [19, 19, 52, 52, 63, 63, 70, 70, 80, 80, 92, 92, 101, 101, 107, 107, 127, 127, 136, 136, 139, 139, 152, 152, 166, 166, 192, 192, 198, 198, 211, 211, 229, 229, 243, 243, 246, 246, 274, 274, 315, 315, 398, 398, 413, 413, 445, 445, 482, 482, 502, 502, 517, 517, 586, 586, 593, 593, 604, 604, 615, 615, 632, 632, 636, 636, 658, 658, 1011, 1011, 1023, 1023, 1050, 1050, 1114, 1114, 1140, 1140, 1159, 1159, 1194, 1194, 1217, 1217]}, "(0, 0, ζ)": {"ζ = 0": [-21, 0, 0, 0, 24, 35, 41, 49, 73, 79, 92, 93, 97, 98, 104, 112, 118, 118, 121, 129, 129, 133, 144, 157, 162, 166, 193, 197, 199, 211, 224, 231, 232, 234, 239, 241, 245, 250, 250, 297, 306, 328, 392, 402, 403, 423, 436, 449, 470, 495, 503, 511, 518, 559, 567, 580, 587, 588, 604, 610, 612, 612, 621, 631, 636, 650, 655, 662, 1008, 1011, 1024, 1027, 1046, 1055, 1072, 1097, 1119, 1127, 1155, 1172, 1173, 1202, 1214, 1299], "ζ = 1/4*": [-14, -13, 26, 34, 36, 45, 49, 59, 65, 73, 84, 87, 92, 105, 106, 109, 117, 119, 122, 131, 134, 137, 141, 155, 160, 167, 185, 191, 193, 206, 225, 229, 233, 236, 240, 242, 244, 247, 264, 301, 306, 323, 390, 400, 407, 422, 434, 450, 466, 498, 504, 513, 519, 555, 566, 580, 587, 592, 603, 608, 612, 614, 620, 631, 635, 650, 656, 661, 1008, 1011, 1024, 1027, 1045, 1056, 1074, 1095, 1117, 1130, 1149, 1173, 1177, 1196, 1219, 1299], "ζ = 1/2": [-24, 3, 21, 39, 42, 45, 58, 61, 63, 77, 81, 89, 92, 105, 105, 107, 119, 122, 124, 133, 134, 140, 147, 152, 156, 169, 180, 185, 187, 207, 225, 227, 232, 234, 236, 245, 246, 247, 270, 301, 311, 318, 388, 404, 405, 421, 433, 449, 463, 501, 506, 514, 519, 552, 565, 580, 587, 597, 604, 605, 612, 616, 619, 631, 633, 650, 657, 661, 1008, 1012, 1025, 1026, 1044, 1057, 1076, 1092, 1116, 1131, 1147, 1178, 1178, 1188, 1222, 1299]}}, "density_of_states": {"bin_width_cm-1": 100, "percent_of_modes": [14, 19, 13, 4, 8, 10, 12, 0, 0, 0, 9, 6, 3], "percent_imaginary": 1.4}, "mean_frequency_cm-1": null, "zero_point_energy_meV_per_atom": null, "vibrational_entropy_J_per_K_mol_atoms": null, "isochoric_heat_capacity_J_per_K_mol_atoms": null}, "ground_state": {"method": "r²SCAN", "program": "our DFT code", "energy_above_hull_meV_per_atom": 6, "magnetic_order": "none"}, "notes_on_the_results": {"notes": ["There are imaginary modes at 6 of the 8 wavevectors that were calculated. The lowest calculated mode is 39i cm⁻¹ at q = (1/2, 0, 0). It has 91% of its kinetic energy on O. O moves furthest. So the crystal would distort at 0 K, unless zero-point motion prevents it. Heat can make such a structure stable, which harmonic phonons can't show.", "The sums over the modes don't count as values, since they need every mode to be real. With every imaginary mode, which is 1.4% of all, taken as a real one of the same size, the sums over the zone give a mean frequency of 456 cm⁻¹, a zero-point energy of 84.8 meV per atom, and at 298 K an entropy of 21.8 and a heat capacity of 16.9 J/(K·mol of atoms). The lowest gap in the spectrum runs from 335 to 388 cm⁻¹."]}, "run_times": {"this_property": ["Our DFT code, r²SCAN single point (28 atoms, 48 k-points): 29 s on 4 vCPUs (AMD EPYC).", "Our DFT code, r²SCAN single point, 219 runs: from 11 s (28 atoms, 48 k-points) to 61 s (56 atoms, 24 k-points) on 16 vCPUs, summing to 85 min.", "Our DFT code, r²SCAN DFPT permittivity and Born charges with their ground state (28 atoms, 36 k-points, further k-points of its own for the field's response): 20 s on 16 vCPUs (AMD EPYC).", "phonopy, phonon spectrum and thermal properties from given force constants (28 atoms): 28 s on 4 vCPUs (Intel Xeon).", "phonopy, phonon density of states from given force constants (28 atoms): 7 s on 4 vCPUs (Intel Xeon).", "phonopy, phonon dispersion from given force constants (28 atoms): 2 s on 4 vCPUs (Intel Xeon).", "Together these used 23 vCPU-hours."]}}